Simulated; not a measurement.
{"formula": "Bi4(BO3)4(O2)", "space_group": "P-1", "property": "electric field gradients and quadrupole couplings", "method": {"name": "r²SCAN", "program": "dft", "known_error": "In our tests on 74 crystals, none a known magnet or with a U, 83 quadrupole couplings lay typically 10% from the measured ones, but small ones can be far off, and in four salts with nearly degenerate d orbitals Fe's Mössbauer splittings were mostly 1.6 to 3 times too large."}, "notes": ["The gradients are for atoms at rest. Vzz is the tensor's principal value of largest size. A coupling is the size of eQVzz/h, for the isotope's tabulated quadrupole moment Q (Stone, IAEA, INDC(NDS)-0833, 2021, and for Bi arXiv:2503.19488). A site's number counts its element's sites in the structure's order. The gradients are calculated with harder PAW data than usual, which can change the gradients at elements other than Bi by about a tenth.", "Spin–orbit coupling is left out, which can move the gradients at and beside Bi. In our tests it moved some heavy elements' by next to nothing, and Bi's in Bi₂Se₃ by over half.", "The gradients are those of the magnetic state, whose order, uneven filling of the orbitals or slight distortion can give a site a gradient or an asymmetry that the structure's symmetry forbids. Where it makes a site's atoms differ, the largest is given. An NQR line leaves out the hyperfine field of that order, which would split it.", "The remaining notes are on the crystal's structure and ground state.", "Where the moments lie on non-metals, the gap in r²SCAN can be far narrower than a hybrid functional's.", "r²SCAN can choose the wrong magnetic order, or give one to a crystal that really has none."], "caution": "Some of these results are doubtful; see the notes after them.", "values": {"sites": {"Bi1": {"Vzz_1e21_V_per_m2": -24.7, "asymmetry": 0.75, "Vzz_axis": "at 13° to its shortest bond (to O)", "isotope": "209Bi", "quadrupole_coupling_size_MHz": 252, "highest_NQR_line_MHz": 40.1}, "Bi2": {"Vzz_1e21_V_per_m2": -42.7, "asymmetry": 0.11, "Vzz_axis": "at 32° to its shortest bond (to O)", "isotope": "209Bi", "quadrupole_coupling_size_MHz": 436, "highest_NQR_line_MHz": 72.6}, "B1": {"Vzz_1e21_V_per_m2": 3.13, "asymmetry": 0.08, "isotope": "11B", "quadrupole_coupling_size_MHz": 3.07, "highest_NQR_line_MHz": 1.54}, "B2": {"Vzz_1e21_V_per_m2": 3.16, "asymmetry": 0.18, "isotope": "11B", "quadrupole_coupling_size_MHz": 3.1, "highest_NQR_line_MHz": 1.56}, "O1": {"Vzz_1e21_V_per_m2": -7.46, "asymmetry": 0.66, "isotope": "17O", "quadrupole_coupling_size_MHz": 4.62, "highest_NQR_line_MHz": 1.29}, "O2": {"Vzz_1e21_V_per_m2": -9.83, "asymmetry": 0.4, "isotope": "17O", "quadrupole_coupling_size_MHz": 6.08, "highest_NQR_line_MHz": 1.77}, "O3": {"Vzz_1e21_V_per_m2": 7.72, "asymmetry": 0.53, "isotope": "17O", "quadrupole_coupling_size_MHz": 4.78, "highest_NQR_line_MHz": 1.37}, "O4": {"Vzz_1e21_V_per_m2": -8.48, "asymmetry": 0.83, "isotope": "17O", "quadrupole_coupling_size_MHz": 5.25, "highest_NQR_line_MHz": 1.43}, "O5": {"Vzz_1e21_V_per_m2": 4.6, "asymmetry": 0.06, "isotope": "17O", "quadrupole_coupling_size_MHz": 2.85, "highest_NQR_line_MHz": 0.854}, "O6": {"Vzz_1e21_V_per_m2": -6.7, "asymmetry": 0.53, "isotope": "17O", "quadrupole_coupling_size_MHz": 4.15, "highest_NQR_line_MHz": 1.19}, "O7": {"Vzz_1e21_V_per_m2": 14.8, "asymmetry": 0.05, "isotope": "17O", "quadrupole_coupling_size_MHz": 9.17, "highest_NQR_line_MHz": 2.75}}}, "structure": {"cell": {"a": 6.425, "b": 6.504, "c": 7.984, "alpha": 109.87, "beta": 110.45, "gamma": 91.13}, "sites": [["Bi", "2i", 0.2025, 0.3381, 0.2056], ["Bi", "2i", 0.2669, 0.2101, 0.6365], ["B", "2i", 0.1717, 0.6605, 0.6276], ["B", "2i", 0.1889, 0.8373, 0.2364], ["O", "2i", 0.0307, 0.2046, 0.8837], ["O", "2i", 0.0999, 0.8158, 0.5477], ["O", "2i", 0.1173, 0.6303, 0.7713], ["O", "2i", 0.2936, 0.0523, 0.3616], ["O", "2i", 0.3022, 0.5113, 0.5599], ["O", "2i", 0.3231, 0.6743, 0.2351], ["O", "2i", 0.4827, 0.0103, 0.0721]], "relaxed_in": "r²SCAN", "starting_structure": "a calculated one from the Alexandria database"}, "ground_state": {"method": "r²SCAN", "program": "dft", "energy_above_hull_meV_per_atom": 68, "magnetic_order": "ferromagnetic", "kind_of_order_is_decided_in_this_method": false}, "notes_on_the_results": {"notes": ["By Löwdin's projections, Bi1's p orbital along the axis of Vzz holds 0.53 electrons, and the two across it 0.49 each on average; Bi2's p orbital along the axis of Vzz holds 0.59 electrons, and the two across it 0.46 each on average. These counts move charge from anions to cations, so they compare only between sites with like neighbours, and to about 0.03 electron. In our tests an imbalance of under 0.2 electron followed the gradient poorly.", "Where the asymmetry is near 1, Vzz's sign and axis say little.", "The remaining notes are on the crystal's structure and ground state.", "The magnetic order is undecided, since the lowest states are too close to rank with confidence.", "The gap depends on the order: in r²SCAN and on the same k-points, another state, with opposed spins and no net moment, has a gap that is 0.14 eV wider."]}, "run_times": {"this_property": ["r²SCAN single point with electric field gradients (22 atoms, 150 k-points, spin-polarised, 800 eV cutoff): 87 s on 16 vCPUs (AMD EPYC).", "r²SCAN single point (22 atoms, 150 k-points, spin-polarised): 47 s on 16 vCPUs (AMD EPYC).", "Together these used 36 vCPU-minutes."]}}